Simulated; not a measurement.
{"series": "Binding of HS⁻, to give M(III) with 1 × sulfide, at a net charge of +2", "what_changes": "the element M", "about": "These values are gathered from the members' own records, and the series may have further members that aren't given here. A pair of members is compared in the methods that have both. The methods disagree on it if two put it in opposite orders, each by more than any stated margin, and it's otherwise too close to tell if one is within that margin. Signs are counted likewise. A percentage is null where the mean size is within the margin. Agreement between methods doesn't show that they're right.", "quantities": [{"quantity": "log₁₀ K of binding, with 12 outer waters", "methods_and_checks": ["Single points in def2-TZVPD and SMD water, with any CCSD(T) in a local approximation (DLPNO) and near its basis limit, on B3LYP-D4's structures and vibrations of the lowest forms that a learned potential proposed, at 25 °C. Any CCSD(T) has ωB97M-V's outer waters. All methods share their arrangements, which scatter by about 6 kJ/mol a solute, so small differences between members may be chance. Against 553 binding constants that were measured, or follow from measured constants, ωB97M-V's values with 12 outer waters were 2.5 powers of ten off on average (50% of their mean size), with a mean error of +1.8. The other methods' average misses were: PBE0-D3(BJ) 3.3, r²SCAN-D4 2.9, CCSD(T) 2.5 (on 131). Between like-charged cases that differ only in the ion or the ligand, the 2741 changes were off by 67% of their measured mean size, and 92% of the 1754 of a power of ten or more had the right sign. Within one oxidation state, the 2708 changes were off by 67% of their measured mean size, and 92% of the 1736 of a power of ten or more had the right sign. The check of ωB97M-V, whose marks were 2 powers of ten, 50% and 85%, was missed."], "members": [{"member": "Fe", "note": "[Fe(H₂O)₆]³⁺ + HS⁻ ⇌ [Fe(HS)(H₂O)₅]²⁺ + H₂O.", "ωB97M-V": 6.3, "PBE0-D3(BJ)": 6.5, "r²SCAN-D4": 7.2}, {"member": "Ga", "note": "[Ga(H₂O)₆]³⁺ + HS⁻ ⇌ [Ga(HS)(H₂O)₅]²⁺ + H₂O.", "ωB97M-V": 5.5, "PBE0-D3(BJ)": 5.3, "r²SCAN-D4": 4.5, "CCSD(T)": 7.4}, {"member": "Ru", "note": "[Ru(H₂O)₆]³⁺ + HS⁻ ⇌ [Ru(HS)(H₂O)₅]²⁺ + H₂O.", "ωB97M-V": 11.4, "PBE0-D3(BJ)": 11.5, "r²SCAN-D4": 12.1}, {"member": "In", "note": "[In(H₂O)₆]³⁺ + HS⁻ ⇌ [In(HS)(H₂O)₅]²⁺ + H₂O.", "ωB97M-V": 9.7, "PBE0-D3(BJ)": 9.5, "r²SCAN-D4": 9.4, "CCSD(T)": 11.0}], "agreement": {"margin": 0.5, "all methods": {"on_each_member's_sign": {"agree": 4, "disagree": 0}, "on_each_pair's_order": {"agree": 6, "disagree": 0}}, "PBE0-D3(BJ) against ωB97M-V": {"on_each_member's_sign": {"agree": 4, "disagree": 0}, "on_each_pair's_order": {"agree": 6, "disagree": 0}, "mean_difference": -0.025, "mean_absolute_difference_as_percent_of_the_mean_size": 2.1, "mean_absolute_difference_in_changes_between_members_as_percent_of_their_mean_size": 7.1}, "r²SCAN-D4 against ωB97M-V": {"on_each_member's_sign": {"agree": 4, "disagree": 0}, "on_each_pair's_order": {"agree": 6, "disagree": 0}, "mean_difference": 0.075, "mean_absolute_difference_as_percent_of_the_mean_size": 8.8, "mean_absolute_difference_in_changes_between_members_as_percent_of_their_mean_size": 31.8}, "CCSD(T) against ωB97M-V": {"on_each_member's_sign": {"agree": 2, "disagree": 0}, "on_each_pair's_order": {"agree": 1, "disagree": 0}, "mean_difference": 1.6, "mean_absolute_difference_as_percent_of_the_mean_size": 21.1, "mean_absolute_difference_in_changes_between_members_as_percent_of_their_mean_size": 14.3}}}, {"quantity": "log₁₀ K of binding, with no outer waters", "methods_and_checks": ["Single points in def2-TZVPD and SMD water, with any CCSD(T) in a local approximation (DLPNO) and near its basis limit, on B3LYP-D4's structures and vibrations of the lowest forms that a learned potential proposed, at 25 °C. Each species' form was chosen by ωB97M-V, allowing for outer waters, and so needn't be its lowest without them, or in another method. Against 553 binding constants that were measured, or follow from measured constants, ωB97M-V's values with no outer waters were 9.3 powers of ten off on average (185% of their mean size), with a mean error of +9.3. The other methods' average misses were: PBE0-D3(BJ) 10.0, r²SCAN-D4 10.1, LC-ωPBE-D3(BJ) 10.4, CCSD(T) 9.1 (on 188). Between like-charged cases that differ only in the ion or the ligand, the 2741 changes were off by 121% of their measured mean size, and 93% of the 1754 of a power of ten or more had the right sign. Within one oxidation state, the 2708 changes were off by 120% of their measured mean size, and 93% of the 1736 of a power of ten or more had the right sign. The check of ωB97M-V, whose marks were 2 powers of ten, 50% and 85%, was missed."], "members": [{"member": "Fe", "note": "[Fe(H₂O)₆]³⁺ + HS⁻ ⇌ [Fe(HS)(H₂O)₅]²⁺ + H₂O.", "ωB97M-V": 21.1, "PBE0-D3(BJ)": 23.6, "r²SCAN-D4": 24.5, "LC-ωPBE-D3(BJ)": 23.8}, {"member": "Ga", "note": "[Ga(H₂O)₆]³⁺ + HS⁻ ⇌ [Ga(HS)(H₂O)₅]²⁺ + H₂O.", "ωB97M-V": 17.8, "PBE0-D3(BJ)": 19.1, "r²SCAN-D4": 18.1, "LC-ωPBE-D3(BJ)": 19.1, "CCSD(T)": 19.7}, {"member": "Ru", "note": "[Ru(H₂O)₆]³⁺ + HS⁻ ⇌ [Ru(HS)(H₂O)₅]²⁺ + H₂O.", "ωB97M-V": 26.6, "PBE0-D3(BJ)": 29.7, "r²SCAN-D4": 30.4, "LC-ωPBE-D3(BJ)": 27.5}, {"member": "In", "note": "[In(H₂O)₆]³⁺ + HS⁻ ⇌ [In(HS)(H₂O)₅]²⁺ + H₂O.", "ωB97M-V": 21.3, "PBE0-D3(BJ)": 22.8, "r²SCAN-D4": 22.2, "LC-ωPBE-D3(BJ)": 22.2, "CCSD(T)": 22.6}], "agreement": {"margin": 0.5, "all methods": {"on_each_member's_sign": {"agree": 4, "disagree": 0}, "on_each_pair's_order": {"agree": 5, "disagree": 0, "too_close_to_tell": 1}}, "PBE0-D3(BJ) against ωB97M-V": {"on_each_member's_sign": {"agree": 4, "disagree": 0}, "on_each_pair's_order": {"agree": 5, "disagree": 0, "too_close_to_tell": 1}, "mean_difference": 2.1, "mean_absolute_difference_as_percent_of_the_mean_size": 9.7, "mean_absolute_difference_in_changes_between_members_as_percent_of_their_mean_size": 24.1}, "r²SCAN-D4 against ωB97M-V": {"on_each_member's_sign": {"agree": 4, "disagree": 0}, "on_each_pair's_order": {"agree": 5, "disagree": 0, "too_close_to_tell": 1}, "mean_difference": 2.1, "mean_absolute_difference_as_percent_of_the_mean_size": 9.7, "mean_absolute_difference_in_changes_between_members_as_percent_of_their_mean_size": 48.9}, "LC-ωPBE-D3(BJ) against ωB97M-V": {"on_each_member's_sign": {"agree": 4, "disagree": 0}, "on_each_pair's_order": {"agree": 5, "disagree": 0, "too_close_to_tell": 1}, "mean_difference": 1.45, "mean_absolute_difference_as_percent_of_the_mean_size": 6.7, "mean_absolute_difference_in_changes_between_members_as_percent_of_their_mean_size": 21.8}, "CCSD(T) against ωB97M-V": {"on_each_member's_sign": {"agree": 2, "disagree": 0}, "on_each_pair's_order": {"agree": 1, "disagree": 0}, "mean_difference": 1.6, "mean_absolute_difference_as_percent_of_the_mean_size": 8.2, "mean_absolute_difference_in_changes_between_members_as_percent_of_their_mean_size": 17.1}}}, {"quantity": "the product's shortest bond from the centre to that ligand, in Å", "methods_and_checks": ["B3LYP-D4 in C-PCM water, with no outer waters. Each species' form was chosen by ωB97M-V, allowing for outer waters, and so needn't be its lowest without them, or in another method."], "members": [{"member": "Fe", "note": "In [Fe(HS)(H₂O)₅]²⁺.", "B3LYP-D4": 2.297}, {"member": "Ga", "note": "In [Ga(HS)(H₂O)₅]²⁺.", "B3LYP-D4": 2.277}, {"member": "Ru", "note": "In [Ru(HS)(H₂O)₅]²⁺.", "B3LYP-D4": 2.251}, {"member": "In", "note": "In [In(HS)(H₂O)₅]²⁺.", "B3LYP-D4": 2.439}]}]}